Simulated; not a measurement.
{"formula": "Rb3PrTb2S6", "space_group": "C2/m", "property": "refractive index and optical absorption", "method": {"name": "r²SCAN+rVV10 by independent particles, moved to HSE06's gap, without excitons, local fields, phonons or spin–orbit coupling", "program": "our DFT code", "known_error": "We have no test with 4f electrons held in the core, and in our tests on 54 other crystals with direct gaps over 1.2 eV, it missed the refractive index measured below the gap by 3% on average."}, "notes": ["The 4f electrons of Pr and Tb are held in the core, so every transition from or to them is missing, and the real crystal can absorb light below these onsets.", "The onsets share the error of HSE06's gap. In our tests on six semiconductors with 4f electrons in the core, HSE06's gap was narrower than the measured one, mostly an edge of absorption, by 0.35 eV on average and by up to 0.6.", "Coordinates of k are in the reciprocal axes of the conventional cell.", "The remaining notes are on the crystal's structure and ground state.", "Pr and Tb are calculated as trivalent, with their 4f electrons held in the core, so those moments and levels are left out. Their PAW files are pslibrary's, regenerated with an added f projector that was set by agreement with VASP.", "The gap in r²SCAN+rVV10 is usually too narrow, but the 4f levels that are left out, above all Pr's and Tb's, can really lie inside a wide gap, and make the real one narrower still."], "values": {"refractive_index_at_long_wavelengths": 2.16, "electronic_permittivity": 4.65, "refractive_index_at_589_nm": 2.26, "refractive_index_at_589_nm_by_polarisation": {"perpendicular to the ab plane": 2.18, "along b": 2.3, "along a": 2.3}, "birefringence_at_long_wavelengths": 0.098, "birefringence_at_589_nm": 0.124, "abbe_number": 15, "onset_of_direct_absorption_at_1_per_μm_eV": 3.69, "onset_above_band_gap_eV": 0.54, "onset_of_direct_absorption_at_10_per_μm_eV": 3.79, "direct_absorption_at_589_nm_per_μm": 0, "efficiency_of_an_ideal_solar_cell_0.5_μm_thick_by_direct_absorption_percent": 0.6}, "structure": {"cell": {"a": 7.129, "b": 12.349, "c": 7.984, "beta": 107.33}, "sites": [["Rb", "2a", 0, 0, 0], ["Rb", "4g", 0, 0.335, 0], ["Pr", "2d", 0, 0.5, 0.5], ["Tb", "4h", 0, 0.1668, 0.5], ["S", "4i", 0.2226, 0, 0.6965], ["S", "8j", 0.2372, 0.3285, 0.6969]], "relaxed_in": "r²SCAN+rVV10", "starting_structure": "a calculated one from the Alexandria database"}, "ground_state": {"method": "r²SCAN+rVV10", "program": "our DFT code", "energy_above_hull_meV_per_atom": 4, "magnetic_order_without_4f_moments": "none"}, "notes_on_the_results": {"notes": ["Every transition is moved up by 0.62 eV, which makes the least direct gap 3.50 eV, as in HSE06. The band gap in HSE06 is 3.15 eV, and without phonons nothing is absorbed between the two.", "The transition across r²SCAN+rVV10's least direct gap, at a point near k = (0.5, 0.36, −0.47), is weak: its Kane energy 2|p|²/m is 0.02 eV, as a mean over polarisations. The first transition at that point whose mean Kane energy is 1 eV or more lies 0.26 eV higher.", "The polarisations' onsets lie close together: their spread, from where one reaches 1 per μm to where all do, is 0.02 eV.", "Up to 10 eV, the mean ε₂, smoothed by 0.1 eV, has peaks of 6.5 at 4.5 eV and 7.6 at 7.0 eV.", "Sunlight (AM1.5G) offers 1.2 mA/cm² above the band gap of 3.15 eV, of which a film 500 nm thick on a mirror, with no reflection at its front, absorbs 0.2 by direct transitions. With only the radiative loss of a perfect absorber with that gap, a film's efficiency would be 0.6%. With so indirect a gap a real film also absorbs with a phonon's help, as silicon does, and could be far more efficient."]}, "run_times": {"this_property": ["Our DFT code, HSE06 single point with band energies (12 atoms, 30 k-points, bands at 5 k-points): 2.6 min on 16 vCPUs (Intel Xeon).", "Our DFT code, r²SCAN+rVV10 single point with independent-particle optics (12 atoms, 60 k-points, 30-point k-mesh for the optics, 123 bands, k·p interpolation between the k-points): 97 s on 4 vCPUs (Intel Xeon).", "Our DFT code, r²SCAN+rVV10 single point with independent-particle optics (12 atoms, 60 k-points, 1 k-point for the optics, 41 empty bands): 48 s on 4 vCPUs (Intel Xeon).", "Together these used 52 vCPU-minutes."]}}